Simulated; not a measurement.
{"formula": "Y2Zn17", "space_group": "R-3m", "property": "orbital make-up of the electronic states", "method": {"name": "r²SCAN, with Löwdin's projections of the states", "program": "our DFT code", "known_error": "In our tests on 61 crystals, our DFT code and VASP agreed within 0.05 eV on a centre and 1 point on a share nine times in ten, but another choice of orbitals often changes a share by 10 to 60% of itself, and typically moves a centre by 0.1 eV, or by 0.3 for an early metal's d and 0.7 for a metal's p."}, "notes": ["Our DFT code projects the states on free atoms' orbitals, made orthogonal by Löwdin's method, and our own script averages over energy, so counts and shares are approximate.", "A shell's centre is the mean energy of the middle 80% of its filled states, over all its element's atoms, and its marks are the means around their 10% and 90% points. Its count includes its share of the bonds, so a formally empty shell has one too.", "In our tests against measurement (in arXiv:1505.05245 and arXiv:2007.11150), r²SCAN put the d states of Zn and Cd 1.6 to 3.2 eV too high.", "Energies are from the Fermi level, and states are counted down to −17 eV. A shell may have gaps between its marks, so its centre is a mean and needn't be a level. Weight in a distant band can pull a mark far out, and the centre too.", "Densities of states are of both spins, and are converged to about 5%, except beside narrow peaks and in dips. Those at the Fermi level are averaged over about 0.1 eV, so beside a steep edge they take in its tail.", "The d shell of Y is wide enough to take in part of the neighbours' states, so its weight in the filled states and at the Fermi level can be too high."], "caution": "Some of these results are doubtful; see the notes after them.", "values": {"filled_shells": {"Y 4d": {"electrons_per_atom": 3.1, "centre_eV": -2.12, "lower_mark_eV": -6.7, "upper_mark_eV": -0.4}, "Zn 3d": {"electrons_per_atom": 10.0, "centre_eV": -7.79, "lower_mark_eV": -8.5, "upper_mark_eV": -7.2}}, "states_at_the_fermi_level_per_eV_per_atom": 0.21, "mean_states_per_eV_per_atom_in_ranges_from_the_fermi_level": {"−1.5 to 0 eV": 0.32, "−0.3 to 0 eV": 0.25, "0 to 0.3 eV": 0.19, "0 to 1.5 eV": 0.2}, "shares_at_the_fermi_level_percent": {"Y 4d": 33, "Zn 3d": 2, "the rest": 65}, "states_at_the_fermi_level_per_eV_per_atom_of_its_element": {"Y 4d": 0.65, "Zn 3d": 0.005}}, "structure": {"cell": {"a": 8.854, "c": 12.968}, "sites": [["Y", "6c", 0, 0, 0.3355], ["Zn", "6c", 0, 0, 0.0992], ["Zn", "9d", 0.5, 0, 0.5], ["Zn", "18f", 0.2955, 0, 0], ["Zn", "18h", 0.1626, 0.8374, 0.4866]], "relaxed_in": "r²SCAN", "starting_structure": "a measured one from the Crystallography Open Database"}, "ground_state": {"method": "r²SCAN", "program": "our DFT code", "energy_above_hull_meV_per_atom": 0, "magnetic_order": "none"}, "notes_on_the_results": {"notes": ["Within 1.5 eV of the Fermi level the density of states, per eV and atom and averaged over about 0.1 eV, is highest (0.40) at −1.30 eV. Within 1.5 eV of the Fermi level it is lowest (0.15) at +0.70 eV.", "The rest of the states lies in shells that aren't named, such as most elements' outer s, or in no orbital, as between the atoms. At the Fermi level it is so large that the named shells are a poor description. Most metals' empty p shells aren't projected on, so their neighbours' counts and shares take in part of that weight."]}, "run_times": {"this_property": ["Our DFT code, r²SCAN single point with density of states (19 atoms, 6×6×6 k-mesh, 10×10×10 k-mesh for the density of states): 32 s on 16 vCPUs (AMD EPYC)."]}}